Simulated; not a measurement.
{"what": "Modifying a surface, as before an etch: added HCl, on a rearranged form of bare β-Ga₂O₃(010)", "coverage": "10 HCl molecules in the cell, which is 7.3 per nm², or 5 for each (1×1) cell of the unreconstructed face", "series": "The coverage changes, through 1, 4, 7, 10, 14 and 21 in the cell.", "method": "Plane-wave PAW DFT in our DFT code, with a smooth cutoff centred on 570 eV, a Γ-centred 2×2 mesh, a dipole correction, and Gaussian smearing of 0.02 eV, extrapolated to zero. Slabs and gases were relaxed in r²SCAN+rVV10. RPBE, rev-vdW-DF2 and HSE06 are single points on the r²SCAN+rVV10 structures and lattice, and of those only rev-vdW-DF2 has dispersion. The cell keeps the untreated lattice, so a modified layer can be strained. Energies have no zero-point, thermal or spin–orbit terms, and none is a barrier. Each slab's energy had a search for lower electronic states, spin-polarised ones included (a lighter one in HSE06). Each gas is the lowest of a few shapes, in each functional's own lowest spin, which needn't be the measured ground state.", "starting_surface": "Ga₄₈O₇₂, over 137.4 Å². The slab was cut from the bulk crystal, with 6 planes, of which the lowest 2 are held. Its back is bare and relaxed. All that, and any count in its name, describes the surface as it was first made. A further search with nothing added, on learned potentials and then in DFT, found a rearranged form, which is the start here. Its energy against the first, in eV a cell, is -1.19 in r²SCAN+rVV10, -2.11 in RPBE and -1.30 in rev-vdW-DF2. Back bonds broken: 10 Ga–O. New ones: 14 Ga–O. Atoms other than H, N, O, S and halogens that lie over 1.2 Å from the first places that they best match: 4 Ga (up to 4.7 Å). Its top, from which heights count, lies 1.4 Å above the first form's. A real surface needn't have this form.", "search": "Basin hopping with short anneals, on the learned potentials PET-MAD-XS and PET-MAD-S (1.6), which have no spin, tried 16,724 structures, with the added atoms on the surface, in its bonds and beneath it. From the lowest, 200 more were tried on another learned potential. The lowest from a search that began on the surface as it was first made was a start and a candidate too. The lowest structures at a neighbouring coverage (after a further search) and with other added elements were also tried here, first on a learned potential. The surface's own atoms could move, but none was added or lost. A structure didn't count if a molecule had come off (but for a hydride that hydrogen bonds hold), if two like added atoms had bonded, if one lay among the held atoms, or if it stood over 6 Å above the starting top. DFT calculated 21 of them and relaxed 16, with PET-MAD-S choosing the optimiser's steps. The lowest in this cell needn't be the real surface's form, nor one that it can reach.", "known_errors": "This surface's values haven't been checked against measurements. On elemental metals, r²SCAN+rVV10 overbound 14 measured adatoms by a mean 12% of their bonds (0.41 eV), and RPBE erred by 5%. Against nine measured enthalpies of reactions among main-group gases, the bare electronic energies were off by a mean 2% (0.16 eV) in r²SCAN+rVV10, 8% in RPBE, 5% in rev-vdW-DF2 and 2% in HSE06. Against four of tungsten's fluorides, which also lack spin–orbit coupling, r²SCAN+rVV10 overbound by a mean 7% (0.9 eV). Removal energies haven't been checked against measurements, and aren't etch rates. They can jump by several eV between coverages, with how well the hole heals. Of about 1,600 whose remaining atoms another calculation also reached, a fifth were over 10% lower with the rest in its lowest known form. RPBE's removal energies can be far below the others'. In one test each on Si, TiN and HfO₂, relaxing the slabs in RPBE at its own volume raised them by 1, 5 and 19% (up to 0.65 eV), which closed under a fifth of that difference. A second search, twice as hard and from another seed, ended over 0.05 eV a cell above or below the first in 3 of 78 plain overlayers, and in 33 of 76 rebuilt layers. Those 33 differed by a median 3% of the mean reaction energy (0.04 eV), and four by over 10%. On the same structures and one k-point, VASP differed from our DFT code by a mean 0.7% in both 173 reaction energies (0.01 eV) and 100 removal energies (0.03 eV). Lower structures can still have been missed. A rebuilt layer's shift of levels depends on the structure that its search ended in, which all the methods share. In 76 such layers a second search moved it by a mean 22% (0.24 eV) in r²SCAN+rVV10, and by up to 2 eV, with a change of sign. It moved 78 plain overlayers' shifts by a mean 4%, and seven of those by 0.05 to 0.5 eV.", "lowest_structure_in_r²SCAN+rVV10": "Back bonds broken in the cell: 15. Added atoms that lie beneath a neighbour, other than H on N, O or a halogen: 1. Atoms other than H, N, O, S and halogens that lie over 1.2 Å from the starting places that they best match: 5 Ga (up to 5.0 Å; 1 lifted by over 1.5 Å, and at most 2.0). Still whole: 0 of the 10 HCl. New bonds among the surface's own atoms: 8 Ga–O. These changes count from the rearranged start. Of the back bonds of the surface as it was first made it breaks fewer (5), so some may only undo that rearrangement.", "reaction_energies_eV (negative is downhill)": [{"reaction": "HCl(g) → HCl(surface, split or whole)", "mean_from_the_starting_surface": {"r²SCAN+rVV10": -1.96, "RPBE": -1.12, "rev-vdW-DF2": -1.7, "HSE06": -1.65}, "methods_on_its_sign": "they agree", "mean_from_7_to_10_in_the_cell": {"r²SCAN+rVV10": -1.3, "RPBE": -0.8, "rev-vdW-DF2": -1.16, "HSE06": -1.12}}], "taking_off_an_atom": {"about": "The energy to take one atom of the surface into the gas, alone or with ligands from within 5 Å. PET-MAD-S ranked up to 12 unlike atoms that have enough within that reach, mostly with only their own and the nearest others, and DFT relaxed what the easiest of those left behind. That had no further search, so each value is an upper bound on its reaction's energy in this cell. A lone atom was taken from a modified site. Bonds and moves are net changes, since a like atom can drop into the hole. Only these products were tried.", "from_this_surface": [{"leaves_as": "GaCl₃(g)", "its_unpaired_electrons_in_r²SCAN+rVV10": 0, "energy_eV": {"r²SCAN+rVV10": 1.67, "RPBE": 0.22, "rev-vdW-DF2": 1.37, "HSE06": 0.9}, "methods_on_the_sign": "they agree", "bonds_cut": {"Ga–O": 1}, "its_ligands": "It had 3 of its 3 ligands already.", "atoms_tried": 7, "largest_move_of_the_rest_Å": 0.82}, {"leaves_as": "H₂O(g)", "its_unpaired_electrons_in_r²SCAN+rVV10": 0, "energy_eV": {"r²SCAN+rVV10": 1.1, "RPBE": 0.95, "rev-vdW-DF2": 1.01, "HSE06": 1.07}, "methods_on_the_sign": "they agree", "bonds_cut": {"Ga–O": 2, "O–H": 1}, "net_bonds_gained_by_the_rest": {"Ga–Cl": 1, "Ga–O": 1}, "its_ligands": "It had 1 of its 2 ligands, and took 1 from other atoms.", "atoms_tried": 12, "largest_move_of_the_rest_Å": 2.64}]}, "the_modified_layer": {"about": "All in r²SCAN+rVV10, as means over each group. For the surface's own atoms, two numbers are the values before and after the modification. Bonds are judged by distance. A back bond joins two of the starting surface's atoms, other than H and terminal groups, and counts as broken once it's 25% longer or another atom has gone into it. ICOHP (more negative for a stronger covalent bond, and not a bond energy) and the bond order ICOBI come from our DFT code's own, still provisional projection, and compare only between bonds of the same elements. Bader's charges are left out where their basins are in doubt. Löwdin's depend on the projection, and show only trends.", "added_atoms": [{"atoms": "9 Cl, bonded to 1 Ga", "height_over_those_Å": 1.71, "Bader_charge_e": -0.6, "Löwdin_charge_e": -0.24, "Cl–Ga": {"length_Å": 2.175, "range_Å": [2.12, 2.26], "ICOHP_eV": -6.76, "ICOBI": 0.85}}, {"atoms": "1 Cl, bonded to 1 Ga, with at least one of those over 0.6 Å above it", "height_over_those_Å": -0.79, "Bader_charge_e": -0.63, "Löwdin_charge_e": -0.27, "Cl–Ga": {"length_Å": 2.211, "ICOHP_eV": -5.86, "ICOBI": 0.73}}, {"atoms": "10 H, bonded to 1 O", "height_over_those_Å": 0.7, "Bader_charge_e": 0.62, "Löwdin_charge_e": 0.4, "H–O": {"length_Å": 0.977, "ICOHP_eV": -9.03, "ICOBI": 0.74}}], "lowest_and_highest_added_atom_over_the_starting_top_Å": [-2.37, 2.83], "mean_distance_to_the_nearest_like_added_atom_Å": {"H": 2.81, "Cl": 3.55}, "the_surface's_atoms": [{"atoms": "7 Ga, bonded to 1 Cl of the added atoms", "rise_Å": -0.06, "Bader_charge_e": [1.93, 1.91], "change_of_Löwdin_charge_e": -0.17, "back_bonds_an_atom": {"before": 4.4, "kept": 2.9, "broken": 1.6, "new": {"O": 0.6}}, "kept_back_bonds": {"to": "O", "length_Å": [1.961, 1.903], "ICOHP_eV": [-4.73, -5.19], "ICOBI": [0.508, 0.527]}}, {"atoms": "1 lifted Ga, bonded to 3 Cl of the added atoms", "rise_Å": 1.98, "Bader_charge_e": [1.88, 1.72], "change_of_Löwdin_charge_e": -0.39, "back_bonds_an_atom": {"before": 4.0, "kept": 1.0, "broken": 3.0}, "kept_back_bonds": {"to": "O", "length_Å": [1.829, 1.937], "ICOHP_eV": [-6.73, -4.3], "ICOBI": [0.783, 0.442]}}, {"atoms": "10 O, bonded to 1 H of the added atoms", "rise_Å": -0.47, "Bader_charge_e": [-1.27, -1.29], "change_of_Löwdin_charge_e": 0.07, "back_bonds_an_atom": {"before": 2.6, "kept": 1.4, "broken": 1.2, "new": {"Ga": 0.6}}, "kept_back_bonds": {"to": "Ga", "length_Å": [1.902, 1.898], "ICOHP_eV": [-5.62, -5.31], "ICOBI": [0.605, 0.525]}}], "broken_back_bonds_in_the_cell": 15}, "levels_eV": {"about": "The edges are the highest filled and lowest empty levels on the mesh, from the vacuum over the top face. The whole slab's are often states of its untreated back, so the upper half's take only levels with a third or more of their weight above about the starting slab's middle, and can jump by 1 eV or more as a level crosses that share. They are a thin slab's, which may be surface states, and aren't the bulk's ionisation energy or electron affinity.", "edges": {"r²SCAN+rVV10": {"before": {"whole_slab": [-7.34, -5.38], "upper_half": [-7.34, -4.66]}, "after": {"whole_slab": [-7.62, -5.45], "upper_half": [-8.25, -4.24]}}, "HSE06": {"before": {"whole_slab": [-8.12, -5.04], "upper_half": [-8.12, -4.31]}, "after": {"whole_slab": [-8.48, -5.13], "upper_half": [-8.9, -3.91]}}}, "rise_of_the_vacuum_level_over_the_held_atoms'_potential": {"r²SCAN+rVV10": 0.15, "RPBE": 0.22, "rev-vdW-DF2": 0.1, "HSE06": 0.17}}, "other_structures": {"others_that_r²SCAN+rVV10_relaxed_to_within_0.01_to_0.2_eV_a_cell": 3, "some_with_other_sites_or_bonds (which needn't be the next lowest)": [{"r²SCAN+rVV10_energy_above_this_one_eV_a_cell": 3.23, "added_atoms": "10 Cl bonded to 1 Ga; 10 H bonded to 1 O. Broken bonds of the surface's own: 0."}]}, "structure": {"about": "Relaxed in r²SCAN+rVV10, in Cartesian Å, and without its 60 deepest atoms.", "cell": [[11.595, 0.0, 0.0], [-2.913, 11.854, 0.0], [0.0, 0.0, 27.0]], "added": ["Cl -1.37 6.28 13.98", "Cl -1.67 9.94 13.42", "Cl 7.49 7.68 12.05", "Cl 4.39 11.84 11.69", "Cl 8.00 3.93 11.68", "Cl 3.88 0.06 11.68", "Cl 10.65 0.03 11.59", "Cl 4.10 4.05 11.49", "Cl 4.18 7.89 11.40", "H -0.70 6.93 11.02", "H 5.55 5.57 10.52", "Cl -0.01 5.09 10.51", "H 6.29 2.11 10.51", "H 8.38 10.14 10.45", "H 8.20 6.24 10.44", "H 2.99 6.31 10.43", "H 0.30 10.45 10.42", "H 0.53 2.11 10.40", "H 2.67 9.33 10.35", "H -0.89 11.42 8.78"], "others": ["Ga 9.54 7.93 12.84", "O -1.02 7.84 11.20", "Ga 4.45 10.84 9.82", "Ga 4.22 1.07 9.80", "Ga 10.12 1.01 9.75", "O 5.88 6.00 9.71", "Ga -1.30 8.80 9.67", "O 8.70 5.92 9.67", "O 5.84 1.97 9.66", "O 8.67 9.69 9.63", "Ga 8.70 3.94 9.61", "O 2.81 9.94 9.61", "O 2.71 5.89 9.59", "O 5.91 9.75 9.58", "Ga 5.53 7.91 9.58", "O 0.05 2.10 9.56", "O 0.02 10.06 9.56", "O 2.74 2.12 9.54", "Ga 3.05 3.98 9.54", "O 8.65 2.03 9.48", "Ga -0.01 4.78 8.31", "O 4.29 0.07 8.22", "Ga 7.28 9.94 8.22", "O 4.37 11.78 8.22", "Ga 5.80 4.86 8.21", "Ga 7.20 1.83 8.21", "O 7.23 11.85 8.20", "O 7.34 3.86 8.19", "Ga 1.50 9.98 8.18", "O 7.03 7.94 8.17", "Ga 1.41 1.92 8.16", "Ga 8.56 6.94 8.15", "O 9.93 4.04 8.14", "Ga 2.78 7.05 8.14", "O -1.45 7.87 8.12", "O -1.46 11.85 8.11", "O 1.60 3.91 8.11", "O 1.27 8.06 8.10", "O 4.41 7.85 8.08", "O 4.22 4.00 8.08", "O 0.02 5.88 6.80", "O 5.95 1.93 6.72", "O 8.51 9.87 6.70", "O 0.13 1.96 6.70", "O 5.85 5.90 6.69", "Ga -0.08 7.80 6.69", "O 2.72 9.94 6.68", "O 0.07 9.81 6.66", "Ga 10.14 1.03 6.66", "Ga 4.34 1.05 6.65", "O 2.80 5.97 6.65", "Ga 4.33 10.81 6.65", "O 8.58 5.93 6.64", "O 5.89 9.78 6.64", "O 8.58 2.05 6.63", "O 2.78 2.08 6.61", "Ga -1.51 10.78 6.59", "Ga 5.66 7.81 6.59", "Ga 8.80 4.02 6.58", "Ga 2.98 4.07 6.56"]}, "run_times": ["r²SCAN+rVV10 relaxation of the starting surface in our DFT code, with other functionals' single points, 2 runs (120 atoms): 892 to 924 s each on 16 vCPUs (AMD EPYC, Intel Xeon 6975P-C).", "r²SCAN+rVV10 relaxations of a gas in our DFT code, with other functionals' single points, 3 runs (2 to 4 atoms): 89 to 800 s each on 8 vCPUs (AMD EPYC).", "relaxations with the treatment undone, on the learned potential PET-MAD-S (1.6): 28 s on 16 vCPUs (AMD EPYC 9755).", "HSE06 single points in our DFT code, from r²SCAN+rVV10's states, 2 runs (120 to 137 atoms): 2,570 to 5,022 s each on 32 vCPUs (AMD EPYC 9755, Intel Xeon).", "basin hopping on the learned potentials PET-MAD-XS and PET-MAD-S (1.6), 4 runs (140 atoms): 4,651 to 6,820 s each on 16 vCPUs (AMD EPYC, Intel Xeon).", "random changes to structures, with no calculation: 11 s on 4 vCPUs (Intel Xeon).", "relaxations with a learned potential, and not DFT, 3 runs (140 atoms): 2 to 38 s each on one shared H100.", "r²SCAN+rVV10 relaxations of a coverage's candidates in our DFT code, with other functionals' single points (140 atoms): 4,691 s on 16 vCPUs (AMD EPYC).", "r²SCAN+rVV10 relaxations of the surfaces that products leave behind, in our DFT code, with other functionals' single points (137 atoms): 2,566 s on 16 vCPUs (Intel Xeon)."]}